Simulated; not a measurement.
{"formula": "FeAuI4", "space_group": "I-4", "property": "band gap", "method": {"name": "HSE06, without phonons or spin–orbit coupling, but for the values that name the coupling", "program": "dft", "known_error": "In our tests on 44 magnetic insulators of 3d metals, HSE06 missed the measured gap, mostly an edge of absorption, by 0.7 eV on average, and was usually too wide."}, "notes": ["Whether the gap is direct is judged in the zone of the magnetic cell, which is twice as large as the crystal's primitive cell and folds its bands.", "That is with the moments along c, and is only an estimate, since a magnet's band edges may be other states in the two methods.", "The remaining notes are on the crystal's structure and ground state.", "r²SCAN+U+rVV10 can choose the wrong magnetic order, or give one to a crystal that really has none."], "values": {"band_gap_eV": 1.78, "gap_type": "indirect", "least_direct_gap_eV": 1.83, "band_gap_with_spin_orbit_eV": 1.54, "sizes_of_the_largest_moments_within_atomic_spheres_μB": {"Fe": 3.86, "I": 0.11}}, "structure": {"cell": {"a": 6.129, "c": 11.67}, "sites": [["Fe", "2a", 0, 0, 0], ["Au", "2c", 0, 0.5, 0.25], ["I", "8g", 0.2287, 0.2643, 0.8784]], "relaxed_in": "r²SCAN+U+rVV10 (U = 2.5 eV on Fe)", "starting_structure": "a calculated one, made by putting other elements into a structure from the Materials Project or the Crystallography Open Database and relaxing it with the learned potential PET-OMat"}, "ground_state": {"method": "r²SCAN+U+rVV10", "program": "dft", "energy_above_hull_meV_per_atom": 104, "band_gap_eV": 1.03, "band_gap_with_spin_orbit_eV": 0.8, "magnetic_order": "antiferromagnetic"}, "notes_on_the_results": {"notes": ["The gap with spin–orbit coupling is HSE06's, less the 0.24 eV that the coupling takes from the gap in r²SCAN+U+rVV10 on this structure."]}, "run_times": {"this_property": ["HSE06 single point with band energies (12 atoms, 18 k-points, bands at 4 k-points, spin-polarised): 49 s on 16 vCPUs (Intel Xeon)."]}}